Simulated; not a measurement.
{"formula": "Ca2Au3Sb", "space_group": "Fmmm", "property": "orbital make-up of the electronic states", "method": {"name": "r²SCAN, with Löwdin's projections of the states", "program": "our DFT code", "known_error": "In our tests on 61 crystals, our DFT code and VASP agreed within 0.05 eV on a centre and 1 point on a share nine times in ten, but another choice of orbitals often changes a share by 10 to 60% of itself, and typically moves a centre by 0.1 eV, or by 0.3 for an early metal's d and 0.7 for a metal's p."}, "notes": ["Our DFT code projects the states on free atoms' orbitals, made orthogonal by Löwdin's method, and our own script averages over energy, so counts and shares are approximate.", "A shell's centre is the mean energy of the middle 80% of its filled states, over all its element's atoms, and its marks are the means around their 10% and 90% points. Its count includes its share of the bonds, so a formally empty shell has one too.", "Energies are from the Fermi level, and states are counted down to −12 eV, or −17 for Sb 5s and Sb 5p. A shell may have gaps between its marks, so its centre is a mean and needn't be a level. Weight in a distant band can pull a mark far out, and the centre too.", "Densities of states are of both spins, and are converged to about 5%, except beside narrow peaks and in dips. Those at the Fermi level are averaged over about 0.1 eV, so beside a steep edge they take in its tail.", "The rest of the states lies in shells that aren't named, such as most elements' outer s, or in no orbital, as between the atoms. Most metals' empty p shells aren't projected on, so their neighbours' counts and shares take in part of that weight.", "The empty d shell of Ca is projected on for the shares, and not for the counts.", "The d shell of Ca is wide enough to take in part of the neighbours' states, so its weight at the Fermi level can be too high.", "These states are calculated without spin–orbit coupling, which would split Au 5d and Sb 5p."], "values": {"filled_shells": {"Au 5d": {"electrons_per_atom": 9.8, "centre_eV": -4.58, "lower_mark_eV": -5.8, "upper_mark_eV": -3.2}, "Sb 5s": {"electrons_per_atom": 1.8, "centre_eV": -9.57, "lower_mark_eV": -10.5, "upper_mark_eV": -3.1}, "Sb 5p": {"electrons_per_atom": 4.4, "centre_eV": -2.88, "lower_mark_eV": -5.9, "upper_mark_eV": -0.8}}, "states_at_the_fermi_level_per_eV_per_atom": 0.36, "mean_states_per_eV_per_atom_in_ranges_from_the_fermi_level": {"−1.5 to 0 eV": 0.38, "−0.3 to 0 eV": 0.22, "0 to 0.3 eV": 0.42, "0 to 1.5 eV": 0.34}, "shares_at_the_fermi_level_percent": {"Ca 3d": 31, "Sb 5p": 19, "Au 5d": 10, "Sb 5s": 1, "the rest": 39}, "states_at_the_fermi_level_per_eV_per_atom_of_its_element": {"Ca 3d": 0.33, "Au 5d": 0.07, "Sb 5s": 0.022, "Sb 5p": 0.41}}, "structure": {"cell": {"a": 7.612, "b": 9.443, "c": 16.135}, "sites": [["Ca", "8f", 0.25, 0.25, 0.25], ["Ca", "8g", 0.2332, 0, 0], ["Au", "8i", 0, 0, 0.1683], ["Au", "16m", 0, 0.248, 0.0841], ["Sb", "8i", 0, 0, 0.3368]], "relaxed_in": "r²SCAN", "starting_structure": "a calculated one from the Alexandria database"}, "ground_state": {"method": "r²SCAN", "program": "our DFT code", "energy_above_hull_meV_per_atom": 40, "magnetic_order": "none"}, "notes_on_the_results": {"notes": ["Within 1.5 eV of the Fermi level the density of states, per eV and atom and averaged over about 0.1 eV, is highest (0.65) at −1.10 eV. It stays above half of that from −2.83 to −0.58 eV, which reaches beyond those 1.5 eV. Within 1.5 eV of the Fermi level it is lowest (0.11) at −0.35 eV."]}, "run_times": {"this_property": ["Our DFT code, r²SCAN single point with density of states, 2 runs (12 atoms, 7×7×7 k-mesh, 12×12×12 k-mesh for the density of states): 53 to 57 s each on 16 vCPUs (AMD EPYC).", "Of these, the runs added for the analysis of the shells (methods run: r²SCAN) used 14 vCPU-minutes.", "Of these, the runs added for the analysis of the Fermi level (methods run: r²SCAN) used 15 vCPU-minutes.", "A calculation may also rest on runs that weren't added for it."]}}